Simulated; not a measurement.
{"formula": "SrCa2PuSe4", "space_group": "P2/m", "property": "Bader charges", "method": {"name": "r²SCAN+rVV10, with Bader's analysis of the density", "program": "our DFT code", "known_error": "In our tests on over 100 crystals, our DFT code's and VASP's mean charges of an element differed by 0.01 e in the median, and by about 0.3 e at most, in perchlorates, where our DFT code's match a calculation with all the electrons."}, "notes": ["A Bader charge is not an oxidation state: in a salt it's usually smaller, and in an alloy it also counts how the atoms share the space.", "Our own script averages the atoms' charges, and gives any maximum of the density on a bond between two like atoms of a non-metal or metalloid to those atoms.", "Electrons between the atoms, as in an electride, count as an atom's unless the density has a maximum there.", "The values leave out spin–orbit coupling.", "The remaining notes are on the crystal's structure and ground state.", "A partly filled 5f shell has several states in r²SCAN, and a calculation can end in one that is up to 0.1 eV per atom above the lowest, with another gap and another ranking of the magnetic orders. In our tests, r²SCAN's volumes for metals with moments on plutonium ran from 6% too small to 10% too large.", "The ground state's moments on plutonium are the spins alone, without the orbital moments that spin–orbit coupling brings. The real moments on plutonium, and their order, may be quite different, and in many such metals they vanish.", "DFT can miss strong correlation in the 5f bands of plutonium, so the real states at the Fermi level may be quite different.", "r²SCAN+rVV10 can give a metal moments that are too large, or that the real one lacks, and can choose the wrong order."], "caution": "The crystal's structure or ground state is in some doubt; see the notes after the results.", "structure": {"cell": {"a": 7.359, "b": 4.226, "c": 7.372, "beta": 109.41}, "sites": [["Sr", "1a", 0, 0, 0], ["Ca", "1e", 0.5, 0.5, 0], ["Ca", "1g", 0.5, 0, 0.5], ["Pu", "1f", 0, 0.5, 0.5], ["Se", "2m", 0.2564, 0, 0.7476], ["Se", "2n", 0.2606, 0.5, 0.2579]], "relaxed_in": "r²SCAN+rVV10", "starting_structure": "a calculated one from the Alexandria database"}, "values": {"mean_charges_e": {"Sr": 1.46, "Ca": 1.48, "Pu": 1.48, "Se": -1.48}, "mean_basin_volumes_Å3": {"Sr": 18.6, "Ca": 14.0, "Pu": 23.6, "Se": 36.5}}, "ground_state": {"method": "r²SCAN+rVV10", "program": "our DFT code", "energy_above_hull_meV_per_atom": 46, "magnetic_order": "ferromagnetic"}, "notes_on_the_results": {"notes": ["The remaining notes are on the crystal's structure and ground state.", "Spin–orbit coupling takes the ground state's density of states at the Fermi level from 0.26 to 0.55 per eV per atom. So large a change may come from a sharp peak, and is then unreliable."]}, "run_times": {"this_property": ["Our DFT code, r²SCAN+rVV10 single point with Bader charges (8 atoms, 384 k-points, spin-polarised): 1.7 min on 16 vCPUs (Intel Xeon)."]}}